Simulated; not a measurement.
{"formula": "Sr8PtAu2N", "space_group": "P2/m", "property": "relaxed structure and formation energy", "method": {"name": "r²SCAN", "program": "our DFT code", "known_error": "On alloys and other crystals with few anions or none in our tests, it missed measured formation enthalpies by 0.05 eV per atom and volumes by 1.5% on average. Its competing phases and elements may have used any of our builds. Put on one zero, their energies agreed within 0.13 meV per atom in nine of ten, but about one magnetic run in fifty ended in another state."}, "notes": ["A learned potential took the relaxation's first steps, and DFT finished it. No distortion of lower symmetry was looked for, except any that an order of spins or orbitals brings, so the crystal may be unstable against one.", "The values with spin–orbit coupling rest on a further run, with no atom moved. All the others leave it out. In our tests on six compounds, our DFT code and VASP differed by 0.01 eV per atom on average in the coupling's effect on the formation energy.", "The hull is built from a list of measured and predicted phases of these elements, in the same method. Most of those were relaxed by a learned potential and then loosely by DFT, which in a few left the potential's cell as it was.", "In our tests the cohesive energies of 22 transition metals missed by 0.4 eV per atom on average, and a compound carries its elements' errors in proportion.", "The states at the Fermi level are averaged over about 0.1 eV.", "A label such as Sr1 counts that element's sites, in the structure's order.", "The formation energy is relative to fcc Sr (ferromagnetic in r²SCAN, unlike the real metal; the moments lower that metal by about 8 meV per Sr atom), fcc Pt, fcc Au and N₂ molecules.", "Our list of phases has no other structure of this formula, so none was compared."], "values": {"formation_energy_eV_per_atom": -0.598, "energy_above_hull_meV_per_atom": 52, "cohesive_energy_eV_per_atom": 3.24, "band_gap_eV": 0.0, "states_at_fermi_level_per_eV_per_atom": 0.49, "unenhanced_sommerfeld_coefficient_mJ_per_K2_per_mol_of_atoms": 1.15, "density_g_per_cm3": 4.97, "volume_Å3_per_atom": 36.29, "magnetic_order": "none", "formation_energy_with_spin_orbit_eV_per_atom": -0.584, "band_gap_with_spin_orbit_eV": 0.0, "states_at_fermi_level_with_spin_orbit_per_eV_per_atom": 0.52, "dimensions_of_bonding": 3, "is_polar": false, "nearest_neighbours_Å": {"Sr–N": 2.61, "Sr–Pt": 3.0, "Sr–Au": 3.14}, "neighbours": {"Sr1": "1 Pt at 3.04 Å and 2 Au at 3.14 Å", "Sr2": "1 N at 2.61 Å and 2 Au at 3.14 Å", "Sr3": "1 N at 2.70 Å, 1 Pt at 3.00 Å and 1 Au at 3.14 Å", "Pt": "6 Sr (4 at 3.00 and 2 at 3.04 Å) [octahedron, angles 77 to 103°]", "Au": "6 Sr at 3.14 Å [octahedron, angles 82 to 104°]", "N": "6 Sr (2 at 2.61 and 4 at 2.70 Å) [NSr₆ octahedron]"}, "shortest_distances_of_other_pairs_Å": {"Sr–Sr": 3.73, "Au–Au": 3.85}, "lowest_mixture_of_other_formulas": [{"formula": "Sr3Au2", "space_group": "R-3", "share_of_atoms": 0.417, "formation_energy_eV_per_atom": -0.693, "structure_is_from": "the Materials Project"}, {"formula": "Sr3Pt", "space_group": "P6_322", "share_of_atoms": 0.333, "formation_energy_eV_per_atom": -0.571, "structure_is_from": "OQMD"}, {"formula": "Sr2N", "space_group": "R-3m", "share_of_atoms": 0.25, "formation_energy_eV_per_atom": -0.683, "structure_is_from": "the Materials Project"}], "energy_above_that_mixture_meV_per_atom": 52}, "structure": {"cell": {"a": 7.044, "b": 8.598, "c": 7.191, "beta": 90.93}, "sites": [["Sr", "2m", 0.2762, 0, 0.6802], ["Sr", "2n", 0.2364, 0.5, 0.7248], ["Sr", "4o", 0.2052, 0.2725, 0.1676], ["Pt", "1a", 0, 0, 0], ["Au", "2l", 0.5, 0.276, 0.5], ["N", "1b", 0, 0.5, 0]], "relaxed_in": "r²SCAN", "before_relaxation": {"source": "a calculated one from the Alexandria database", "space_group": "P2/m", "cell": {"a": 7.049, "b": 8.647, "c": 7.254, "beta": 90.69}, "sites": [["Sr", "2m", 0.268, 0, 0.6735], ["Sr", "2n", 0.2285, 0.5, 0.718], ["Sr", "4o", 0.2118, 0.2723, 0.1611], ["Pt", "1a", 0, 0, 0], ["Au", "2l", 0.5, 0.2755, 0.5], ["N", "1b", 0, 0.5, 0]]}}, "notes_on_the_results": {"notes": ["No moments survive from a start with parallel spins."]}, "run_times": {"relaxation_and_ground_state": ["The learned potential PET-MAD, first guess at the structure, which DFT may not use (12 atoms): 13 s on 4 vCPUs (Intel Xeon).", "Our DFT code, r²SCAN single point, 2 runs (12 atoms): 14 s (72 k-points, light settings) and 64 s (24 k-points, spin-polarised) on 4 vCPUs (Intel Xeon).", "Our DFT code, r²SCAN single point (12 atoms, 72 k-points, spin-polarised, light settings): 14 s on 16 vCPUs (AMD EPYC).", "Our DFT code, r²SCAN relaxation, 2 runs (12 atoms): 10 s (90 k-points, 5 steps) and 11 s (200 k-points, 3 steps) on 16 vCPUs (AMD EPYC).", "Our DFT code, r²SCAN single point with band energies (12 atoms, 96 k-points, bands at 186 k-points): 22 s on 16 vCPUs (AMD EPYC).", "Our DFT code, r²SCAN single point with density of states (12 atoms, 48 k-points, 384-point k-mesh for the density of states): 21 s on 16 vCPUs (Intel Xeon).", "Our DFT code, r²SCAN+SOC single point with density of states (12 atoms, 48 k-points, 384-point k-mesh for the density of states): 69 s on 16 vCPUs (Intel Xeon).", "Together these used 45 vCPU-minutes."]}}